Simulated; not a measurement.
{"property": "migration barrier, by several methods", "host": "BN", "host_structure": "zinc-blende", "defect": "interstitial Sb", "charge": 3, "unpaired_electrons": 0, "definition": "The highest point of the lowest path that was found on which the guest can travel without end in at least one direction, counted from the defect's lowest form (a form is a relaxed local minimum), at a fixed charge and spin. As for diffusion in equilibrium, the path needn't pass through that form, though a guest that starts there has to get out of it first. The guest may take a host atom's site while that atom stays beside it (within 3.3 Å for the lowest form, unless the path has a lower one, and about 4.7 Å on the way, or 0.3 Å more in the larger cell). It leaves out the energy to form the defect, and any trapping at others. That path is r²SCAN's, for travel in all three dimensions. A rough first look in r²SCAN tried the charges +5, +3, +1 and −1. This one was taken as the lowest of those over part of the gap. It needn't be the stable one at a given Fermi level.", "in_every_method": "The structures are r²SCAN's, in fixed supercells on the host's r²SCAN lattice, and the other methods' values are at those. A method shares the doubts of those that it builds on. There is no zero-point, thermal or spin–orbit term, and the two functionals have no added dispersion term. The values are for supercells with no spin polarisation, and a state with opposite moments on two parts of the defect can be lower. A charged cell has a uniform background, and no correction, which would nearly cancel in a barrier.", "check_against_measurements": "Only the two functionals were set against measurements of anything like this defect. The search can miss a lower form or path, which no later method would mend, and a measured barrier can include trapping or be along a harder direction.", "methods": [{"method": "r²SCAN", "program": "dft", "how": "Plane-wave PAW DFT, on the host's r²SCAN lattice, with the supercell fixed and all atoms free. Forms were relaxed from many starts and joined by climbing-image elastic bands, in r²SCAN at 420 eV, in 128 sites with one mean-value k-point. The search then went on from its low forms and hops in 432 sites with the Γ point. In all it took 232 relaxations and 242 bands in r²SCAN. r²SCAN's barrier is from single points on the deciding structures, at 520 eV with one mean-value k-point. Those runs were made earlier, and aren't among the times below.", "known_error": "It missed 10 loosely measured barriers of interstitials, most in nitrides, by 0.43 eV on average (at worst 1.15 too low).", "doubts": ["Some of these results are doubtful; see the notes after them."], "barrier_eV": 6.19, "notes_on_the_results": {"doubts": ["r²SCAN's barrier changed by -0.38 eV from the smaller supercell to the larger, so it may not be converged in the cell's size."]}}, {"method": "HSE06", "program": "dft", "how": "r²SCAN's value, plus the change from r²SCAN to HSE06 in self-consistent single points, in 128 sites at 520 eV with one mean-value k-point.", "known_error": "With its own structures it did about as well as r²SCAN on those.", "doubts": ["Some of these results are doubtful; see the notes after them."], "barrier_eV": 6.32, "notes_on_the_results": {"doubts": ["r²SCAN's value in the smaller cell, where this and the later corrections are taken, differs from the larger cell's by 0.35 eV."]}}, {"method": "RPA+ on r²SCAN's orbitals", "program": "dft", "how": "r²SCAN's value, plus the change from r²SCAN to exact exchange with random-phase correlation and a local short-range correction, evaluated once on r²SCAN's orbitals. That is for the whole cell of 128 sites at 500 eV, without the cores' correlation, at the one k-point (½, ½, 0).", "known_error": "It wasn't checked on this sort of defect, and was no nearer than r²SCAN to other guests' measured barriers. Another k-point moved its change by up to 0.24 eV in a test with a small gap, and by 0.03 or less in four others.", "barrier_eV": 6.3, "each_run_with_its_scf": ["9.7 minutes on 32 vCPUs, with 22 GiB", "54.4 minutes on 32 vCPUs, with 22 GiB"]}, {"method": "RPA+ on HSE06's orbitals", "program": "dft", "how": "HSE06's value, plus the change from HSE06 to exact exchange with random-phase correlation and a local short-range correction, evaluated once on HSE06's orbitals. That is for the whole cell of 128 sites at 500 eV, without the cores' correlation, at the one k-point (½, ½, 0).", "known_error": "It wasn't checked on this sort of defect, and was no nearer than r²SCAN to other guests' measured barriers. Other k-points moved its change by up to 0.05 eV in five hops in Si and Ge.", "barrier_eV": 6.33, "each_run_with_its_scf": ["38.9 minutes on 32 vCPUs, with 28 GiB", "30.4 minutes on 32 vCPUs, with 28 GiB"]}, {"method": "CCSD(T) embedded in RPA+", "program": "dft", "how": "The value in RPA+ on HSE06's orbitals, plus the change when coupled cluster with singles, doubles and perturbative triples replaces it for 68 electrons on and around 1 Sb, 6 B and 7 N, in the same cell and at the same k-point. It keeps about 8 to 11 virtual natural orbitals for each occupied one, with an MP2 correction for more. The rest of the crystal stays in RPA+.", "known_error": "It wasn't checked on this sort of defect, and was no nearer than r²SCAN to other guests' measured barriers. A larger region or more virtual orbitals moved it by up to 0.03 eV in five simple closed-shell hops.", "barrier_eV": 6.4, "each_run_with_its_scf_and_rpa": ["40.3 minutes on 32 vCPUs, with 42 GiB", "48.5 minutes on 32 vCPUs, with 42 GiB"]}], "warnings_in_those_runs": {"correlation_precision": "With these settings, the correlated method runs partly below double precision."}, "structures": {"about": "r²SCAN's places in the smaller cell, in Å, of the atoms near the change, at the minimum and then at the saddle, where like atoms are paired by nearness. The saddle needn't lie beside the minimum, so the arrows needn't show a single hop, and an atom's periodic image may be nearer to the guest than the place that is shown. A star marks CCSD(T)'s region.", "unit_cell_ang": [[3.61, 0.0, 0.0], [0.0, 3.61, 0.0], [0.0, 0.0, 3.61]], "supercell_ang": [[0.0, 7.219, 7.219], [7.219, 0.0, 7.219], [7.219, 7.219, 0.0]], "atoms": ["Sb* 0.00 0.00 0.00 → 0.19 -0.31 -0.07", "B* 1.23 1.23 1.23 → 1.77 1.73 0.67", "N* 0.97 -1.29 0.98 → 0.77 -0.53 1.71", "B* 1.79 -0.32 1.80 → 2.08 -0.20 1.93", "N* 0.85 2.66 0.85 → 0.71 2.61 1.03", "N* 2.66 0.85 0.85 → 2.71 0.72 1.06", "B* 1.79 1.79 -0.32 → 1.85 1.83 -0.76", "B* -0.10 -2.01 1.79 → -0.14 -1.86 1.96", "B* 1.78 -2.01 -0.09 → 1.75 -1.94 -0.24", "N* 0.85 0.85 2.66 → 0.63 0.79 2.76", "B* -0.32 1.78 1.80 → -0.23 1.74 1.84", "N* -1.29 0.97 0.98 → -1.10 0.89 0.90", "N* 0.98 0.98 -1.29 → 0.94 0.93 -1.35", "N* -1.11 -1.11 -1.10 → -1.13 -1.13 -1.15", "B 1.75 3.58 1.76 → 1.72 3.56 1.80", "B 3.58 1.75 1.76 → 3.63 1.74 1.82", "N -0.99 -0.99 2.61 → -1.11 -1.00 2.74", "B -0.13 -0.13 3.55 → -0.20 -0.11 3.67", "N 0.81 -2.84 2.66 → 0.81 -2.78 2.65", "N 2.66 -2.84 0.81 → 2.58 -2.74 0.80", "N 2.67 -1.03 2.67 → 2.76 -1.06 2.75", "N 2.63 2.64 2.64 → 2.63 2.60 2.66", "N 2.67 2.67 -1.03 → 2.74 2.75 -1.23", "B 1.75 1.75 3.58 → 1.74 1.70 3.59", "B 1.71 -1.93 3.56 → 1.73 -1.90 3.57", "N -1.00 -2.81 0.82 → -0.95 -2.72 0.83", "N 0.81 -2.81 -0.99 → 0.81 -2.83 -1.06", "B -0.09 -1.94 -1.94 → -0.11 -1.97 -1.99", "N 2.61 -0.99 -0.99 → 2.64 -0.97 -1.04", "B 1.78 -0.09 -2.01 → 1.80 -0.11 -2.09", "B 3.54 3.54 -0.08 → 3.53 3.53 -0.11", "B 1.72 -3.73 1.72 → 1.69 -3.67 1.70", "B -1.94 -1.94 -0.08 → -1.95 -1.92 -0.09", "B 3.55 -0.12 -0.12 → 3.56 -0.11 -0.09", "B -0.12 3.55 -0.12 → -0.10 3.51 -0.08", "B -0.09 1.78 -2.01 → -0.13 1.78 -2.02", "B -2.01 1.78 -0.09 → -1.93 1.73 -0.09", "B -2.01 -0.10 1.79 → -1.97 -0.09 1.76", "B -1.94 -0.09 -1.94 → -1.93 -0.09 -1.93", "B 3.55 -1.93 1.72 → 3.57 -1.92 1.71", "N 2.62 4.43 0.82 → 2.60 4.39 0.81", "N 0.81 -0.99 4.42 → 0.80 -1.00 4.46", "N 4.43 2.62 0.82 → 4.42 2.63 0.82", "B -0.09 -3.72 -0.09 → -0.08 -3.68 -0.08", "N 0.81 -1.00 -2.81 → 0.82 -1.01 -2.84", "N -0.99 2.61 -0.99 → -0.97 2.60 -0.99", "N -1.03 2.67 2.67 → -1.05 2.63 2.67", "N -1.00 0.81 -2.81 → -1.00 0.82 -2.82", "N -2.81 0.81 -0.99 → -2.80 0.80 -0.99", "N -2.81 -1.00 0.82 → -2.81 -1.00 0.81", "N 4.42 0.81 -0.99 → 4.39 0.83 -0.98", "B 3.55 1.71 -1.92 → 3.59 1.72 -2.00", "B 1.71 3.55 -1.92 → 1.72 3.60 -1.99", "N 0.81 4.42 -0.99 → 0.82 4.39 -0.98"]}, "run_times": ["r²SCAN single point, in the DFT code, 2 runs (129 atoms): 5 s each on 16 vCPUs (AMD EPYC).", "HSE06 single point, in the DFT code, 2 runs (129 atoms): 25 to 28 s each on 16 vCPUs (AMD EPYC, Intel Xeon).", "RPA+ single point on r²SCAN's orbitals, in the DFT code, 2 runs (129 atoms): 580 to 3,265 s each on 32 vCPUs (AMD EPYC, Intel Xeon).", "RPA+ single point on HSE06's orbitals, in the DFT code, 2 runs (129 atoms): 1,828 to 2,333 s each on 32 vCPUs (Intel Xeon).", "CCSD(T) within RPA+ single point on HSE06's orbitals, in the DFT code, 2 runs (129 atoms): 2,421 to 2,915 s each on 32 vCPUs (AMD EPYC)."]}